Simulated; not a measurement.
{"formula": "WMo3Se2S6", "space_group": "P-6m2", "property": "effective masses", "method": {"name": "r²SCAN+rVV10 without spin–orbit coupling or phonons, as the bare bands' conductivity masses, averaged over each edge's carriers at 300 K", "program": "The DFT code and BoltzTraP2 26.3.1", "known_error": "In our tests against HSE06 with spin–orbit coupling, r²SCAN's mean masses were 8% off for the electrons of 12 semiconductors and 13% off for the holes of nine, which were mostly too light."}, "notes": ["A carrier's mass is the harmonic mean over directions.", "The distance to the next band is the least at one k-point, among the states within 0.1 eV of the edge.", "Spin–orbit coupling on its heavy atoms can change the masses markedly.", "Values are capped at 50 mₑ. A heavier mass is only rough, and the interpolation's noise can make it far too light."], "caution": "The crystal's structure or ground state is in some doubt; see the notes after the results.", "values": {"electron_mass_mₑ": 0.67, "electron_masses_by_direction_mₑ": {"in the ab plane": 0.45, "along c": "over 50"}, "electron_density_of_states_mass_mₑ": 2.0, "effective_density_of_conduction_states_at_300_K_per_cm3": 7.3e+19, "conduction_bottom_at": "K", "distance_to_the_next_conduction_band_eV": 0.0, "hole_mass_mₑ": 0.92, "hole_masses_by_direction_mₑ": {"in the ab plane": 0.66, "along c": 4.1}, "hole_density_of_states_mass_mₑ": 0.83, "effective_density_of_valence_states_at_300_K_per_cm3": 1.9e+19, "valence_top_at": "Γ", "distance_to_the_next_valence_band_eV": 0.1}, "structure": {"cell": {"a": 3.203, "c": 25.239}, "sites": [["W", "1a", 0, 0, 0], ["Mo", "1b", 0, 0, 0.5], ["Mo", "2h", "1/3", "2/3", 0.2459], ["Se", "2h", "1/3", "2/3", 0.4329], ["S", "2g", 0, 0, 0.1846], ["S", "2g", 0, 0, 0.3072], ["S", "2h", "1/3", "2/3", 0.0615]], "relaxed_in": "r²SCAN+rVV10", "starting_structure": "a calculated one from the Alexandria database"}, "ground_state": {"method": "r²SCAN+rVV10", "program": "dft", "energy_above_hull_meV_per_atom": 10, "magnetic_order": "none"}, "notes_on_the_results": {"notes": ["Electrons, whose edge lies at K: 0.45 mₑ in the ab plane and over 920 along c, with a harmonic mean of 0.67. Their density-of-states mass, with all bands and valleys, is 2.04 mₑ. Two bands meet at the edge.", "The remaining notes are on the crystal's structure and ground state.", "The crystal's relaxation began in space group P3m1 with 12 atoms in the primitive cell, and ended within 0.03 Å of the higher symmetry of space group P-6m2.", "At its size, the gap in r²SCAN+rVV10 is typically 20 to 40% too narrow, by our tests, and can be under half the real one."]}, "run_times": {"this_property": ["r²SCAN+rVV10 single point with band energies, 5 runs (12 atoms, 200 k-points): from 10 s (bands at 42 k-points) to 23 s (bands at 320 k-points) on 16 vCPUs (AMD EPYC), summing to 82 s.", "r²SCAN+rVV10 single point with band energies, 2 runs (12 atoms, 200 k-points): 16 s (bands at 1 k-point) and 19 s (bands at 5 k-points) on 4 vCPUs (AMD EPYC).", "BoltzTraP2, band interpolation and Boltzmann transport (12 atoms, 6 bands, 220 irreducible k-points): 22 s on 4 vCPUs (AMD EPYC).", "Together these used 26 vCPU-minutes."]}}